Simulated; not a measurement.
{"formula": "InNpO4", "space_group": "Cmmm", "property": "orbital make-up of the electronic states", "method": {"name": "r²SCAN+U (U = 1 eV on Np), with Löwdin's projections of the states", "program": "dft", "known_error": "We haven't tested it with a U on an f shell, and without a U another choice of orbitals often changes a share by 10 to 60% of itself, and typically moves a centre by 0.1 eV, or by 0.3 for an early metal's d and 0.7 for a metal's p."}, "notes": ["The DFT code projects the states on free atoms' orbitals, made orthogonal by Löwdin's method, and our own script averages over energy, so counts and shares are approximate.", "A shell's centre is the mean energy of the middle 80% of its filled states, over all its element's atoms, and its marks are the means around their 10% and 90% points. Its count includes its share of the bonds, so a formally empty shell has one too.", "What a shell has below the lowest energy that is counted, as in the 2s bands of N, O and F, is left out, so its count can be short.", "Energies are from the valence-band top, and states are counted down to −12 eV, or −17 for In 5s. A shell may have gaps between its marks, so its centre is a mean and needn't be a level. Weight in a distant band can pull a mark far out, and the centre too.", "The U lowers the filled states of the shell that it acts on and raises the empty ones, so these figures depend on its size.", "In reality the 5f states of Np are much changed by spin–orbit coupling and by correlation, which are left out, so their figures are only a rough guide.", "The shares of the highest filled and the lowest empty state are means over any states that are degenerate with them. Those within 0.3 eV can differ, since a flatter band nearby can outweigh that state.", "The rest of the states lies in shells that aren't named, such as most elements' outer s, or in no orbital, as between the atoms. Most metals' empty p shells aren't projected on, so their neighbours' counts and shares take in part of that weight.", "The d shell of Np is wide enough to take in part of the neighbours' states, so its weight in the filled states can be too high.", "These states are calculated without spin–orbit coupling, which would split In 5p.", "The remaining notes are on the crystal's structure and ground state.", "The ground state's moments on neptunium are the spins alone, without the orbital moments that spin–orbit coupling brings. The real moments on neptunium, and their order, may be quite different, or they may vanish.", "r²SCAN+U can choose the wrong magnetic order, or give one to a crystal that really has none."], "caution": "The crystal's structure or ground state is in some doubt; see the notes after the results.", "values": {"filled_shells": {"In 5s": {"electrons_per_atom": 0.6, "centre_eV": -6.01, "lower_mark_eV": -10.5, "upper_mark_eV": -4.2}, "In 5p": {"electrons_per_atom": 0.7, "centre_eV": -4.26, "lower_mark_eV": -5.3, "upper_mark_eV": -2.9}, "Np 6d": {"electrons_per_atom": 1.5, "centre_eV": -3.99, "lower_mark_eV": -5.7, "upper_mark_eV": -2.5}, "Np 5f": {"electrons_per_atom": 3.6, "centre_eV": -1.64, "lower_mark_eV": -3.6, "upper_mark_eV": -0.1}, "O 2p": {"electrons_per_atom": 4.7, "centre_eV": -3.08, "lower_mark_eV": -5.2, "upper_mark_eV": -1.7}}, "shares_within_0.3_eV_of_the_valence_band_top_percent": {"Np 5f": 77, "O 2p": 20, "Np 6d": 1, "the rest": 2}, "shares_within_0.3_eV_of_the_conduction_band_bottom_percent": {"Np 5f": 87, "O 2p": 8, "In 5s": 2, "In 5p": 1, "Np 6d": 1, "the rest": 2}, "shares_of_the_highest_filled_state_percent": {"Np 5f": 82, "O 2p": 17, "the rest": 1}, "shares_of_the_lowest_empty_state_percent": {"Np 5f": 86, "In 5s": 7, "O 2p": 4, "the rest": 3}}, "structure": {"cell": {"a": 6.826, "b": 6.899, "c": 3.505}, "sites": [["In", "2a", 0, 0, 0], ["Np", "2c", 0.5, 0, 0.5], ["O", "4h", 0.1995, 0, 0.5], ["O", "4i", 0, 0.3067, 0]], "relaxed_in": "r²SCAN+U (U = 1 eV on Np)", "starting_structure": "a calculated one from the Alexandria database"}, "ground_state": {"method": "r²SCAN+U", "program": "dft", "energy_above_hull_meV_per_atom": 44, "magnetic_order": "antiferromagnetic"}, "notes_on_the_results": {"notes": ["The remaining notes are on the crystal's structure and ground state.", "An order of the f orbitals strains the crystal by up to 0.8% and shifts atoms by up to 0.07 Å, which is averaged out in the structure that is given.", "The electrons with a U may settle in several states, and this is the lowest that a search found in this cell."]}, "run_times": {"this_property": ["r²SCAN+U single point with density of states (12 atoms, 105 k-points, 1,152-point k-mesh for the density of states, spin-polarised): 54 s on 16 vCPUs (Intel Xeon)."]}}